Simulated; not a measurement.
{"formula": "MnFe6Al5", "space_group": "Cmmm", "property": "Bader charges", "method": {"name": "r²SCAN, with Bader's analysis of the density", "program": "our DFT code", "known_error": "In our tests on over 100 crystals, our DFT code's and VASP's mean charges of an element differed by 0.01 e in the median, and by about 0.3 e at most, in perchlorates, where our DFT code's match a calculation with all the electrons."}, "notes": ["Sites are numbered by element in the order of the structure's list, and are given only where an element's atoms differ by 0.05 e or more.", "A Bader charge is not an oxidation state: in a salt it's usually smaller, and in an alloy it also counts how the atoms share the space.", "Our own script averages the atoms' charges, and gives any maximum of the density on a bond between two like atoms of a non-metal or metalloid to those atoms.", "Electrons between the atoms, as in an electride, count as an atom's unless the density has a maximum there.", "The remaining notes are on the crystal's structure and ground state.", "r²SCAN puts the magnetic metals Cr, Fe and Co too low in energy beside many of their compounds, so one that has been made can seem unstable, most of all where that element is among its competing phases.", "r²SCAN can give a metal moments that are too large, or that the real one lacks, and can choose the wrong order."], "caution": "The crystal's structure or ground state is in some doubt; see the notes after the results.", "structure": {"cell": {"a": 4.28, "b": 12.821, "c": 5.503}, "sites": [["Mn", "2a", 0, 0, 0], ["Fe", "4l", 0, 0.5, 0.2628], ["Fe", "8n", 0, 0.1664, 0.2431], ["Al", "2d", 0, 0, 0.5], ["Al", "4i", 0, 0.3382, 0], ["Al", "4j", 0, 0.3296, 0.5]], "relaxed_in": "r²SCAN", "starting_structure": "a calculated one from the Alexandria database"}, "values": {"mean_charges_e": {"Mn": 0.25, "Fe": -1.21, "Al": 1.4}, "charges_of_unlike_sites_e": {"Al1": 1.44, "Al2": 1.39, "Al3": 1.4}, "mean_basin_volumes_Å3": {"Mn": 11.8, "Fe": 16.8, "Al": 7.7}}, "ground_state": {"method": "r²SCAN", "program": "our DFT code", "energy_above_hull_meV_per_atom": 108, "magnetic_order": "antiferromagnetic"}, "notes_on_the_results": {"notes": ["The remaining notes are on the crystal's structure and ground state.", "Against the structure on which the magnetic orders were first compared, the lowest one's relaxation strains the crystal by up to 1.6% and shifts atoms by up to 0.14 Å."]}, "run_times": {"this_property": ["Our DFT code, r²SCAN single point with Bader charges (24 atoms, 288 k-points, spin-polarised): 66 s on 16 vCPUs (AMD EPYC)."]}}